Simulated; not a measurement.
{"formula": "Na2CaP2O7", "space_group": "P-1", "property": "band gap under pressure", "method": {"name": "r²SCAN, from cells of slightly less and more volume with the shape and atoms relaxed, at 0 K", "program": "dft", "known_error": "In our tests of r²SCAN on nine mostly stiff crystals without moments, the gap's dE/d ln V was on average 1.0 eV from the measured one and its dE/dP 7 meV per GPa, though a soft crystal's error per GPa can be many times that."}, "notes": ["The remaining notes are on the crystal's structure and ground state.", "The gap in r²SCAN is typically 20 to 30% too narrow, by our tests."], "values": {"gap_slope_with_pressure_meV_per_GPa": 93.7, "gap_slope_with_log_volume_eV": -4.61, "least_direct_gap_slope_with_log_volume_eV": -4.56, "hydrostatic_bulk_modulus_GPa": 49.2}, "structure": {"cell": {"a": 5.393, "b": 7.084, "c": 8.847, "alpha": 68.86, "beta": 89.38, "gamma": 89.13}, "sites": [["Na", "2i", 0.2366, 0.3695, 0.0524], ["Na", "2i", 0.27, 0.2948, 0.4844], ["Ca", "2i", 0.2339, 0.7499, 0.2172], ["P", "2i", 0.2474, 0.6179, 0.6727], ["P", "2i", 0.2914, 0.9286, 0.8102], ["O", "2i", 0.0113, 0.4473, 0.2618], ["O", "2i", 0.1592, 0.1323, 0.7488], ["O", "2i", 0.1656, 0.7695, 0.9535], ["O", "2i", 0.2722, 0.8531, 0.6563], ["O", "2i", 0.2825, 0.6294, 0.4989], ["O", "2i", 0.4329, 0.0546, 0.1639], ["O", "2i", 0.4554, 0.5021, 0.7845]], "relaxed_in": "r²SCAN", "starting_structure": "a measured one from the Crystallography Open Database"}, "ground_state": {"method": "r²SCAN", "program": "dft", "energy_above_hull_meV_per_atom": 1, "band_gap_eV": 5.81, "magnetic_order": "none"}, "notes_on_the_results": {"notes": ["With 2% less and more volume (steps of 0.02 in ln V), and the shape and atoms relaxed, the pressure changes by +1.02 and −0.95 GPa, which is a bulk modulus of 49.2 GPa. Each 1% of volume changes a by 0.27%, b by 0.45% and c by 0.26%, and the angles too.", "The r²SCAN gap changes by +94 meV when squeezed and by −91 meV when stretched, so dE/d ln V is −4.61 eV and dE/dP is 93.7 meV per GPa.", "The least direct gap changes by +89 meV when squeezed and by −93 meV when stretched, so its dE/d ln V is −4.56 eV and its dE/dP is 92.7 meV per GPa."]}, "run_times": {"this_property": ["r²SCAN relaxation in a fixed cell, 11 runs (24 atoms, 144 k-points): from 22 s (1 step) to 60 s (6 steps) on 16 vCPUs (AMD EPYC), summing to 8.0 min.", "r²SCAN single point with band energies, 3 runs (24 atoms, 36 k-points, bands at 75 k-points): 15 to 17 s each on 16 vCPUs (AMD EPYC), summing to 49 s.", "Together these used 2.3 vCPU-hours."]}}